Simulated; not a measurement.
{"formula": "Sr6Ag2Al", "space_group": "Fmmm", "property": "orbital make-up of the electronic states", "method": {"name": "r²SCAN, with Löwdin's projections of the states", "program": "our DFT code", "known_error": "In our tests on 61 crystals, our DFT code and VASP agreed within 0.05 eV on a centre and 1 point on a share nine times in ten, but another choice of orbitals often changes a share by 10 to 60% of itself, and typically moves a centre by 0.1 eV, or by 0.3 for an early metal's d and 0.7 for a metal's p."}, "notes": ["Our DFT code projects the states on free atoms' orbitals, made orthogonal by Löwdin's method, and our own script averages over energy, so counts and shares are approximate.", "A shell's centre is the mean energy of the middle 80% of its filled states, over all its element's atoms, and its marks are the means around their 10% and 90% points. Its count includes its share of the bonds, so a formally empty shell has one too.", "Energies are from the Fermi level, and states are counted down to −12 eV, or −17 for Al 3p. A shell may have gaps between its marks, so its centre is a mean and needn't be a level. Weight in a distant band can pull a mark far out, and the centre too.", "Densities of states are of both spins, and are converged to about 5%, except beside narrow peaks and in dips. Those at the Fermi level are averaged over about 0.1 eV, so beside a steep edge they take in its tail.", "The rest of the states lies in shells that aren't named, such as most elements' outer s, or in no orbital, as between the atoms. Most metals' empty p shells aren't projected on, so their neighbours' counts and shares take in part of that weight.", "The empty d shell of Sr is projected on for the shares, and not for the counts.", "The d shell of Sr is wide enough to take in part of the neighbours' states, so its weight at the Fermi level can be too high."], "values": {"filled_shells": {"Ag 4d": {"electrons_per_atom": 9.9, "centre_eV": -4.82, "lower_mark_eV": -4.9, "upper_mark_eV": -4.7}, "Al 3p": {"electrons_per_atom": 3.4, "centre_eV": -0.93, "lower_mark_eV": -2.6, "upper_mark_eV": -0.3}}, "states_at_the_fermi_level_per_eV_per_atom": 0.69, "mean_states_per_eV_per_atom_in_ranges_from_the_fermi_level": {"−1.5 to 0 eV": 0.66, "−0.3 to 0 eV": 0.65, "0 to 0.3 eV": 0.83, "0 to 1.5 eV": 0.88}, "shares_at_the_fermi_level_percent": {"Sr 4d": 67, "Al 3p": 11, "Ag 4d": 1, "the rest": 21}, "states_at_the_fermi_level_per_eV_per_atom_of_its_element": {"Sr 4d": 0.69, "Ag 4d": 0.028, "Al 3p": 0.67}}, "structure": {"cell": {"a": 5.613, "b": 14.534, "c": 16.893}, "sites": [["Sr", "8h", 0, 0.3667, 0], ["Sr", "16m", 0, 0.1298, 0.1681], ["Ag", "8i", 0, 0, 0.3402], ["Al", "4a", 0, 0, 0]], "relaxed_in": "r²SCAN", "starting_structure": "a calculated one from the Alexandria database"}, "ground_state": {"method": "r²SCAN", "program": "our DFT code", "energy_above_hull_meV_per_atom": 40, "magnetic_order": "none"}, "notes_on_the_results": {"notes": ["Within 1.5 eV of the Fermi level the density of states, per eV and atom and averaged over about 0.1 eV, is highest (1.32) at +1.40 eV. Within 1.5 eV of the Fermi level it is lowest (0.45) at the lower end of that range."]}, "run_times": {"this_property": ["Our DFT code, r²SCAN single point with density of states, 2 runs (9 atoms, 7×7×7 k-mesh, 13×13×13 k-mesh for the density of states): 49 s each on 16 vCPUs.", "Of these, the runs added for the analysis of the shells (methods run: r²SCAN) used 13 vCPU-minutes.", "Of these, the runs added for the analysis of the Fermi level (methods run: r²SCAN) used 13 vCPU-minutes.", "A calculation may also rest on runs that weren't added for it."]}}